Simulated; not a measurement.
{"formula": "AgAs3O8", "space_group": "C2/m", "property": "elastic stiffness", "method": {"name": "r²SCAN, from the stresses under strains of about 1% with the atoms relaxed, at 0 K", "program": "dft", "known_error": "In our tests of r²SCAN on semiconductors and insulators without moments, the bulk modulus was typically 6% from the measured one (167 crystals), and the shear modulus 4%, mostly too high (57)."}, "notes": ["The constants are the independent ones, in Voigt's notation, with x along a and y in the plane of a and b.", "The first three moduli are a polycrystal's, as Hill's means of Reuss's and Voigt's bounds, and they give the sound speeds and the Debye temperature. The hydrostatic bulk modulus is a single crystal's, in the limit of zero pressure. The minimum conductivity is Cahill's estimate of what vibrations alone would carry in the same solid fully disordered, at high temperature, and isn't the crystal's.", "An elastically stable crystal can still have unstable vibrations.", "The remaining notes are on the crystal's structure and ground state.", "r²SCAN puts Cu's and Ag's filled d levels too high, so such a compound's gap is typically 0.8 to 1.5 eV too narrow, and can close."], "caution": "Some of these results are doubtful; see the notes after them.", "values": {"bulk_modulus_GPa": 46.6, "shear_modulus_GPa": 26.6, "young_modulus_GPa": 67.1, "poisson_ratio": 0.26, "elastically_stable": true, "elastic_constants_GPa": {"C11": 114, "C12": 62.5, "C13": 29.9, "C22": 230, "C23": 37.9, "C33": 58.3, "C44": 22.8, "C55": 34.2, "C66": 41.1, "C15": -31.7, "C25": -19.7, "C35": -33.2, "C46": -23.1}, "density_g_per_cm3": 4.83, "hydrostatic_bulk_modulus_GPa": 19.4, "bulk_modulus_bounds_GPa": [19.4, 73.7], "shear_modulus_bounds_GPa": [15.5, 37.8], "universal_anisotropy_index": 10.0, "bulk_over_shear_modulus": 1.75, "young_moduli_along_x_y_z_GPa": [74.9, 182, 24.2], "linear_compressibilities_along_x_y_z_per_TPa": [13.0, -1.47, 39.9], "longitudinal_sound_speed_km_per_s": 4.12, "transverse_sound_speed_km_per_s": 2.35, "mean_sound_speed_km_per_s": 2.61, "debye_temperature_K": 329, "minimum_lattice_thermal_conductivity_W_per_m_K": 0.88}, "structure": {"cell": {"a": 7.931, "b": 5.252, "c": 7.601, "beta": 88.77}, "sites": [["Ag", "2a", 0, 0, 0], ["As", "2c", 0, 0, 0.5], ["As", "4i", 0.3499, 0, 0.7033], ["O", "4i", 0.2261, 0, 0.5208], ["O", "4i", 0.2708, 0, 0.9022], ["O", "8j", 0.0173, 0.2414, 0.3249]], "relaxed_in": "r²SCAN", "starting_structure": "a calculated one from the Open Quantum Materials Database"}, "ground_state": {"method": "r²SCAN", "program": "dft", "energy_above_hull_meV_per_atom": 39, "magnetic_order": "none"}, "notes_on_the_results": {"notes": ["The crystal is so anisotropic that its polycrystal's moduli are only a rough guide."]}, "run_times": {"this_property": ["r²SCAN relaxation in a fixed cell for the elastic constants, 9 runs (12 atoms, 128 k-points): from 10 s (2 steps) to 32 s (7 steps) on 16 vCPUs (AMD EPYC), summing to 2.8 min."]}}